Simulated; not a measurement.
{"formula": "Mg6Se5S", "space_group": "C2/m", "property": "point defect", "of": {"defect": "Al on Mg's site", "site": ["Mg", "4i", 0.2573, 0, 0.7463]}, "method": {"name": "HSE06 supercell at one k-point, with the atoms held where r²SCAN left them after a search in PBEsol, and corrected for its size", "program": "VASP 6.6.1, with our DFT code for the band gap and the permittivities, and pydefect 0.10.1 for the correction", "known_error": "Twenty donors' levels were 0.13 eV from measured ones on average, but the eight deeper than 0.1 eV were 0.3 off and the worst 1.2."}, "notes": ["Charges from +1 to −1 were calculated, in a supercell of 48 atoms whose images lie 10.2 Å apart. There, at one mean-value k-point, away from Γ, VASP relaxed eleven defect structures with PBEsol, and then, with r²SCAN, the best at each charge that the defect held. A relaxation stops, often at its first step in the second functional, once it is predicted to gain under 4 meV more in the first or 8 meV in the second, and that gain is counted. One that runs out of steps may have up to 50 meV left. The size correction (after Kumagai and Oba) uses a static permittivity of 17.1 to 17.2 by axis. Of two sites it is on the one that is lowest at a charge of +1, by 0.04 eV in PBEsol. Its other charges were started only there, and on another site its levels may differ.", "Only the nearest neighbours are listed, so longer bonds may be left out.", "The remaining notes are on the crystal's structure and ground state.", "The gap in r²SCAN is typically 20 to 30% too narrow, by our tests."], "caution": "Some of these results are doubtful; see the notes after them.", "values": {"host_band_gap_eV": 2.78, "stable_charges": [1, -1], "further_charges_may_be_stable": true, "transition_levels": [{"charges": "+1/-1", "above_valence_band_eV": 2.53, "below_conduction_band_eV": 0.25}]}, "structure": {"cell": {"a": 6.65, "b": 11.519, "c": 6.648, "beta": 109.47}, "sites": [["Mg", "4i", 0.2573, 0, 0.7463], ["Mg", "8j", 0.2447, 0.3375, 0.7469], ["Se", "2a", 0, 0, 0], ["Se", "4g", 0, 0.3331, 0], ["Se", "4h", 0, 0.1669, 0.5], ["S", "2d", 0, 0.5, 0.5]], "relaxed_in": "r²SCAN", "starting_structure": "a calculated one from the Alexandria database"}, "ground_state": {"method": "r²SCAN", "program": "our DFT code", "energy_above_hull_meV_per_atom": 16, "magnetic_order": "none"}, "notes_on_the_results": {"notes": ["VASP then ran HSE06 on three of the defect's structures and on the perfect cell, with the atoms held. Those are the states that were stable in r²SCAN or might become so, and the hybrid hasn't tested any other charge. The valence-band top is the perfect cell's highest level, moved by r²SCAN's step from its k-point to the true top, and the gap of 2.8 eV is HSE06's by our DFT code.", "As the Fermi level rises through the gap, the defect's charge goes from +1 to −1. (+1/−1) lies 2.53 eV above the valence-band top and 0.25 eV below the conduction-band bottom. It takes more than one electron at once, but there the charge 0 lies 0.01 eV higher, so near that a negative U isn't shown.", "Counting from the valence-band top, the study from r²SCAN's energies, in the same gap, has (+1/0) at 2.63 eV; (0/−1) at 2.72 eV.", "At a charge of +1, it has 1 S at 2.50 Å and 5 Se at 2.58 to 2.65 Å, where Mg had 1 S at 2.65 Å and 5 Se at 2.71 to 2.77 Å. At a charge of −1, it has 1 S at 2.78 Å and 5 Se at 2.79 to 2.83 Å, where Mg had 1 S at 2.65 Å and 5 Se at 2.71 to 2.77 Å.", "HSE06 often makes so wide a gap too narrow, by a few tenths of an eV or, in the widest, by over 2 eV, so levels may lie further from one edge or both than is given, and one just inside the true gap may be missed."]}, "run_times": {"this_property": ["Our DFT code, r²SCAN single point (12 atoms, 36 k-points): 6 s on 4 vCPUs (AMD EPYC).", "Our DFT code, HSE06 single point with band energies (12 atoms, 36 k-points, bands at 2 k-points): 66 s on 16 vCPUs (AMD EPYC).", "Our DFT code, r²SCAN single point with band energies (12 atoms, 100 k-points, bands at 4 k-points): 13 s on 4 vCPUs (AMD EPYC).", "Our DFT code, r²SCAN DFPT Γ-point phonons, permittivity and Born charges with their ground state (12 atoms, 4×4×4 k-mesh, further k-points of its own for the field's response): 51 s on 16 vCPUs (AMD EPYC).", "pydefect, finite-size charge corrections, 13 runs: 2 to 3 s each on 4 vCPUs, summing to 29 s.", "Its runs, timed or not, include those on the perfect crystal, and the semilocal search for the defect's structures."]}}